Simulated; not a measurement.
{"material": "amorphous Al₀.₇Be₀.₃O₁.₃₅ on 4H-SiC", "family": "amorphous insulators on GaN and silicon carbide", "design": {"channel": "4H-SiC", "host": "Al", "guest": "Be", "share": 0.3, "nitrogen": 0}, "what": "one periodic stack of amorphous Al₀.₇Be₀.₃O₁.₃₅ and 4H-SiC(0001), with two interfaces", "formula": "Al36Be15C120H24O81Si120", "method": "Quenched from the melt with the learned potential PET-MAD, and partly relaxed in r²SCAN with the channel's inner planes held. The barriers use this stack's line-up, HSE06 edges for the channel, and dielectric-dependent PBE0 edges for the vibrating glass. The channel is two mirrored halves, whose backs are capped with hydrogen and face each other across a gap.", "check_against_measurements": {"summary": "Barriers for holes were compared with 18 photoemission values from three groups, mostly of simple oxides on GaN. A change of insulator within one group's values was 0.63 eV off, against 1.03 eV for predicting no change, but among the metal oxides alone it was hardly better than predicting no change. Barriers for electrons failed the same check (1.6 eV off, no better than no change), and oxynitrides, the interface's own dipole and the other properties are unchecked.", "properties": {"barrier for holes": {"bar": "missed, with an error in a change of 0.63 eV, where 0.5 was allowed and predicting no change gives 1.03", "least_change_taken_as_resolved": "0.65 eV"}}, "failed": {"barrier for electrons": "an error in a change of 1.63 eV, against a bar of 0.50 and 1.60 for predicting no change"}}, "known_limit": "Against 12 measured cases on GaN and SiC, ten of this method's conduction edges were within about 0.8 eV, as often high as low. MgO's was about 3 eV too low, and that of an oxide of Al and Ti 1.5 eV too high. So a change in the barrier for electrons between insulators was no better than predicting none.", "caveats": ["By our own rule, a cell is partly crystallised if its cations' strongest Bragg peak is over half a perfect crystal's. Glassy ones have 0.15 to 0.4 of it, and some lie between.", "The hybrid's gaps of these glasses can miss those of real films by about 2 eV either way. Silica's is 9.9 eV against a measured 8.9 (Afanas'ev and Stesmans, 2000), and MgO's barriers on GaN are 2.3 eV for holes and 0.1 for electrons, against a measured 1.2 and 2.8 (Supardan and colleagues, 2019)."], "against_photoemission": "This very pair wasn't compared. In the check's Al₂O₃ on 4H-SiC, the insulator's conduction edge over the channel's valence edge is 0.82 eV below one group's measured value, and the barrier for holes is 0.71 eV above one group's measured value. This design may miss by another amount.", "quench_ps": 13.8, "partly_crystallised": false, "strongest_bragg_peak_of_the_cations": 0.171, "barriers_ev": {"electrons": 1.181, "holes": 3.151}, "r2scan_gap_at_one_k_point_ev": 1.576, "largest_force_left_ev_angstrom": 0.041, "structure_from_learned_potential": {"lattice_angstrom": [[9.228, 5.328, 0.0], [-9.228, 5.328, 0.0], [0.0, 0.0, 44.309]], "sites_fractional": [["Si", 0.0064, 0.508, 0.6194], ["Si", 0.1694, 0.8393, 0.6165], ["Si", 0.9991, 0.0028, 0.6183], ["Si", 0.173, 0.3358, 0.6202], ["Si", 0.3373, 0.6697, 0.619], ["Si", 0.3348, 0.1712, 0.6158], ["Si", 0.5014, 0.499, 0.6168], ["Si", 0.6674, 0.8327, 0.6197], ["Si", 0.4986, 0.0041, 0.6183], ["Si", 0.6682, 0.3344, 0.617], ["Si", 0.8355, 0.6679, 0.6177], ["Si", 0.8243, 0.1578, 0.6212], ["C", 0.1717, 0.6713, 0.6043], ["C", 0.3346, 0.0034, 0.6033], ["C", 0.1664, 0.1688, 0.6039], ["C", 0.3356, 0.5032, 0.6043], ["C", 0.5025, 0.8369, 0.6058], ["C", 0.5021, 0.335, 0.6024], ["C", 0.6676, 0.668, 0.6045], ["C", 0.8306, 0.9986, 0.6044], ["C", 0.6664, 0.1666, 0.6046], ["C", 0.8381, 0.502, 0.6041], ["C", 0.0008, 0.8355, 0.6042], ["C", 0.9992, 0.3326, 0.6085], ["Si", 0.1675, 0.6671, 0.5615], ["Si", 0.3337, 0.0005, 0.5609], ["Si", 0.1662, 0.1673, 0.5615], ["Si", 0.3334, 0.5004, 0.5617], ["Si", 0.5007, 0.8339, 0.5621], ["Si", 0.5003, 0.3337, 0.5607], ["Si", 0.6668, 0.6673, 0.5616], ["Si", 0.8324, 0.9997, 0.5619], ["Si", 0.6669, 0.1664, 0.5618], ["Si", 0.8346, 0.5004, 0.5616], ["Si", 0.9998, 0.8336, 0.5615], ["Si", 0.9994, 0.3327, 0.5631], ["C", 0.1667, 0.5, 0.5476], ["C", 0.3333, 0.8333, 0.5476], ["C", 0.1667, 1.0, 0.5476], ["C", 0.3333, 0.3333, 0.5476], ["C", 0.5, 0.6667, 0.5476], ["C", 0.5, 0.1667, 0.5476], ["C", 0.6667, 0.5, 0.5476], ["C", 0.8333, 0.8333, 0.5476], ["C", 0.6667, 1.0, 0.5476], ["C", 0.8333, 0.3333, 0.5476], ["C", 0.0, 0.6667, 0.5476], ["C", 0.0, 0.1667, 0.5476], ["Si", 0.1667, 0.5, 0.5048], ["Si", 0.3333, 0.8333, 0.5048], ["Si", 0.1667, 1.0, 0.5048], ["Si", 0.3333, 0.3333, 0.5048], ["Si", 0.5, 0.6667, 0.5048], ["Si", 0.5, 0.1667, 0.5048], ["Si", 0.6667, 0.5, 0.5048], ["Si", 0.8333, 0.8333, 0.5048], ["Si", 0.6667, 1.0, 0.5048], ["Si", 0.8333, 0.3333, 0.5048], ["Si", 0.0, 0.6667, 0.5048], ["Si", 0.0, 0.1667, 0.5048], ["C", 0.1667, 0.6667, 0.4906], ["C", 0.3333, 0.0, 0.4906], ["C", 0.1667, 0.1667, 0.4906], ["C", 0.3333, 0.5, 0.4906], ["C", 0.5, 0.8333, 0.4906], ["C", 0.5, 0.3333, 0.4906], ["C", 0.6667, 0.6667, 0.4906], ["C", 0.8333, 0.0, 0.4906], ["C", 0.6667, 0.1667, 0.4906], ["C", 0.8333, 0.5, 0.4906], ["C", 0.0, 0.8333, 0.4906], ["C", 0.0, 0.3333, 0.4906], ["Si", 0.1667, 0.6667, 0.448], ["Si", 0.3333, 0.0, 0.448], ["Si", 0.1667, 0.1667, 0.448], ["Si", 0.3333, 0.5, 0.448], ["Si", 0.5, 0.8333, 0.448], ["Si", 0.5, 0.3333, 0.448], ["Si", 0.6667, 0.6667, 0.448], ["Si", 0.8333, 0.0, 0.448], ["Si", 0.6667, 0.1667, 0.448], ["Si", 0.8333, 0.5, 0.448], ["Si", 0.0, 0.8333, 0.448], ["Si", 0.0, 0.3333, 0.448], ["C", 1.0, 0.5, 0.4339], ["C", 0.1667, 0.8333, 0.4339], ["C", 0.0, 0.0, 0.4339], ["C", 0.1667, 0.3333, 0.4339], ["C", 0.3333, 0.6667, 0.4339], ["C", 0.3333, 0.1667, 0.4339], ["C", 0.5, 0.5, 0.4339], ["C", 0.6667, 0.8333, 0.4339], ["C", 0.5, 1.0, 0.4339], ["C", 0.6667, 0.3333, 0.4339], ["C", 0.8333, 0.6667, 0.4339], ["C", 0.8333, 0.1667, 0.4339], ["Si", 1.0, 0.5, 0.3912], ["Si", 0.1667, 0.8333, 0.3912], ["Si", 0.0, 0.0, 0.3912], ["Si", 0.1667, 0.3333, 0.3912], ["Si", 0.3333, 0.6667, 0.3912], ["Si", 0.3333, 0.1667, 0.3912], ["Si", 0.5, 0.5, 0.3912], ["Si", 0.6667, 0.8333, 0.3912], ["Si", 0.5, 1.0, 0.3912], ["Si", 0.6667, 0.3333, 0.3912], ["Si", 0.8333, 0.6667, 0.3912], ["Si", 0.8333, 0.1667, 0.3912], ["C", 0.1667, 0.6667, 0.3769], ["C", 0.3333, 0.0, 0.3769], ["C", 0.1667, 0.1667, 0.3769], ["C", 0.3333, 0.5, 0.3769], ["C", 0.5, 0.8333, 0.3769], ["C", 0.5, 0.3333, 0.3769], ["C", 0.6667, 0.6667, 0.3769], ["C", 0.8333, 0.0, 0.3769], ["C", 0.6667, 0.1667, 0.3769], ["C", 0.8333, 0.5, 0.3769], ["C", 0.0, 0.8333, 0.3769], ["C", 0.0, 0.3333, 0.3769], ["H", 0.1667, 0.6667, 0.3528], ["H", 0.3333, 0.0, 0.3528], ["H", 0.1667, 0.1667, 0.3528], ["H", 0.3333, 0.5, 0.3528], ["H", 0.5, 0.8333, 0.3528], ["H", 0.5, 0.3333, 0.3528], ["H", 0.6667, 0.6667, 0.3528], ["H", 0.8333, 0.0, 0.3528], ["H", 0.6667, 0.1667, 0.3528], ["H", 0.8333, 0.5, 0.3528], ["H", 0.0, 0.8333, 0.3528], ["H", 0.0, 0.3333, 0.3528], ["Si", 0.0005, 0.5042, 0.9986], ["Si", 0.165, 0.8436, 0.9977], ["Si", 0.9993, 0.0046, 0.0008], ["Si", 0.1711, 0.339, 0.0], ["Si", 0.3354, 0.6703, 0.0003], ["Si", 0.3312, 0.1704, 0.999], ["Si", 0.5023, 0.5102, 0.9989], ["Si", 0.6699, 0.8429, 0.0019], ["Si", 0.4955, 0.0018, 0.9995], ["Si", 0.6639, 0.3352, 0.9982], ["Si", 0.834, 0.674, 0.9989], ["Si", 0.8329, 0.1715, 0.0002], ["C", 0.1674, 0.6732, 0.012], ["C", 0.3317, 0.0052, 0.014], ["C", 0.1667, 0.1709, 0.0141], ["C", 0.335, 0.5044, 0.015], ["C", 0.4997, 0.8371, 0.0143], ["C", 0.4998, 0.3389, 0.0122], ["C", 0.6684, 0.673, 0.0139], ["C", 0.8349, 0.0065, 0.0155], ["C", 0.6644, 0.1705, 0.0133], ["C", 0.8316, 0.5028, 0.0128], ["C", 0.9983, 0.8371, 0.0141], ["C", 0.0026, 0.3389, 0.0132], ["Si", 0.1667, 0.668, 0.0559], ["Si", 0.3327, 0.0008, 0.0564], ["Si", 0.1668, 0.1673, 0.0568], ["Si", 0.3337, 0.5006, 0.057], ["Si", 0.4996, 0.8338, 0.057], ["Si", 0.5001, 0.3342, 0.056], ["Si", 0.6671, 0.6675, 0.0567], ["Si", 0.8338, 0.001, 0.0574], ["Si", 0.6661, 0.1676, 0.0564], ["Si", 0.8328, 0.5002, 0.0561], ["Si", 0.9997, 0.8336, 0.0566], ["Si", 0.0007, 0.3346, 0.0564], ["C", 0.1667, 0.5, 0.0709], ["C", 0.3333, 0.8333, 0.0709], ["C", 0.1667, 1.0, 0.0709], ["C", 0.3333, 0.3333, 0.0709], ["C", 0.5, 0.6667, 0.0709], ["C", 0.5, 0.1667, 0.0709], ["C", 0.6667, 0.5, 0.0709], ["C", 0.8333, 0.8333, 0.0709], ["C", 0.6667, 1.0, 0.0709], ["C", 0.8333, 0.3333, 0.0709], ["C", 0.0, 0.6667, 0.0709], ["C", 0.0, 0.1667, 0.0709], ["Si", 0.1667, 0.5, 0.1137], ["Si", 0.3333, 0.8333, 0.1137], ["Si", 0.1667, 1.0, 0.1137], ["Si", 0.3333, 0.3333, 0.1137], ["Si", 0.5, 0.6667, 0.1137], ["Si", 0.5, 0.1667, 0.1137], ["Si", 0.6667, 0.5, 0.1137], ["Si", 0.8333, 0.8333, 0.1137], ["Si", 0.6667, 1.0, 0.1137], ["Si", 0.8333, 0.3333, 0.1137], ["Si", 0.0, 0.6667, 0.1137], ["Si", 0.0, 0.1667, 0.1137], ["C", 0.1667, 0.6667, 0.1279], ["C", 0.3333, 0.0, 0.1279], ["C", 0.1667, 0.1667, 0.1279], ["C", 0.3333, 0.5, 0.1279], ["C", 0.5, 0.8333, 0.1279], ["C", 0.5, 0.3333, 0.1279], ["C", 0.6667, 0.6667, 0.1279], ["C", 0.8333, 0.0, 0.1279], ["C", 0.6667, 0.1667, 0.1279], ["C", 0.8333, 0.5, 0.1279], ["C", 0.0, 0.8333, 0.1279], ["C", 0.0, 0.3333, 0.1279], ["Si", 0.1667, 0.6667, 0.1705], ["Si", 0.3333, 0.0, 0.1705], ["Si", 0.1667, 0.1667, 0.1705], ["Si", 0.3333, 0.5, 0.1705], ["Si", 0.5, 0.8333, 0.1705], ["Si", 0.5, 0.3333, 0.1705], ["Si", 0.6667, 0.6667, 0.1705], ["Si", 0.8333, 0.0, 0.1705], ["Si", 0.6667, 0.1667, 0.1705], ["Si", 0.8333, 0.5, 0.1705], ["Si", 0.0, 0.8333, 0.1705], ["Si", 0.0, 0.3333, 0.1705], ["C", 1.0, 0.5, 0.1846], ["C", 0.1667, 0.8333, 0.1846], ["C", 0.0, 0.0, 0.1846], ["C", 0.1667, 0.3333, 0.1846], ["C", 0.3333, 0.6667, 0.1846], ["C", 0.3333, 0.1667, 0.1846], ["C", 0.5, 0.5, 0.1846], ["C", 0.6667, 0.8333, 0.1846], ["C", 0.5, 1.0, 0.1846], ["C", 0.6667, 0.3333, 0.1846], ["C", 0.8333, 0.6667, 0.1846], ["C", 0.8333, 0.1667, 0.1846], ["Si", 1.0, 0.5, 0.2273], ["Si", 0.1667, 0.8333, 0.2273], ["Si", 0.0, 0.0, 0.2273], ["Si", 0.1667, 0.3333, 0.2273], ["Si", 0.3333, 0.6667, 0.2273], ["Si", 0.3333, 0.1667, 0.2273], ["Si", 0.5, 0.5, 0.2273], ["Si", 0.6667, 0.8333, 0.2273], ["Si", 0.5, 1.0, 0.2273], ["Si", 0.6667, 0.3333, 0.2273], ["Si", 0.8333, 0.6667, 0.2273], ["Si", 0.8333, 0.1667, 0.2273], ["C", 0.1667, 0.6667, 0.2415], ["C", 0.3333, 0.0, 0.2415], ["C", 0.1667, 0.1667, 0.2415], ["C", 0.3333, 0.5, 0.2415], ["C", 0.5, 0.8333, 0.2415], ["C", 0.5, 0.3333, 0.2415], ["C", 0.6667, 0.6667, 0.2415], ["C", 0.8333, 0.0, 0.2415], ["C", 0.6667, 0.1667, 0.2415], ["C", 0.8333, 0.5, 0.2415], ["C", 0.0, 0.8333, 0.2415], ["C", 0.0, 0.3333, 0.2415], ["H", 0.1667, 0.6667, 0.2657], ["H", 0.3333, 0.0, 0.2657], ["H", 0.1667, 0.1667, 0.2657], ["H", 0.3333, 0.5, 0.2657], ["H", 0.5, 0.8333, 0.2657], ["H", 0.5, 0.3333, 0.2657], ["H", 0.6667, 0.6667, 0.2657], ["H", 0.8333, 0.0, 0.2657], ["H", 0.6667, 0.1667, 0.2657], ["H", 0.8333, 0.5, 0.2657], ["H", 0.0, 0.8333, 0.2657], ["H", 0.0, 0.3333, 0.2657], ["Al", 0.107, 0.8331, 0.7918], ["Al", 0.7435, 0.6737, 0.7213], ["Al", 0.7443, 0.128, 0.8928], ["O", 0.6062, 0.125, 0.7648], ["O", 0.0902, 0.5457, 0.7684], ["O", 0.5549, 0.9003, 0.7061], ["O", 0.8785, 0.849, 0.7069], ["O", 0.8287, 0.3915, 0.806], ["O", 0.3362, 0.5633, 0.8081], ["O", 0.4807, 0.9933, 0.9637], ["O", 0.8291, 0.1581, 0.9641], ["O", 0.5055, 0.4801, 0.6542], ["O", 0.094, 0.8272, 0.7501], ["Al", 0.4475, 0.0723, 0.7469], ["Al", 0.3198, 0.0229, 0.6746], ["Al", 0.7734, 0.2435, 0.7799], ["Al", 0.8442, 0.0194, 0.9472], ["O", 0.3536, 0.1715, 0.752], ["O", 0.209, 0.3481, 0.6562], ["O", 0.9507, 0.5464, 0.8523], ["Be", 0.6771, 0.8131, 0.7593], ["O", 0.7324, 0.5119, 0.7069], ["Al", 0.0523, 0.9372, 0.7262], ["Be", 0.2616, 0.5079, 0.947], ["Al", 0.4539, 0.9598, 0.9256], ["O", 0.6709, 0.3463, 0.9592], ["O", 0.3011, 0.974, 0.9116], ["O", 0.8665, 0.8851, 0.8176], ["Al", 0.6111, 0.0876, 0.6878], ["O", 0.3416, 0.1561, 0.857], ["O", 0.9911, 0.0074, 0.9636], ["O", 0.2275, 0.6246, 0.8699], ["O", 0.8175, 0.1634, 0.8154], ["O", 0.6653, 0.3411, 0.6534], ["Al", 0.8422, 0.9704, 0.6783], ["Al", 0.7948, 0.4633, 0.8741], ["Be", 0.7599, 0.3883, 0.72], ["Be", 0.7947, 0.7301, 0.7958], ["O", 0.1165, 0.8564, 0.8574], ["O", 0.8058, 0.2934, 0.8715], ["O", 0.5816, 0.8729, 0.8178], ["Al", 0.5304, 0.7016, 0.942], ["O", 0.492, 0.819, 0.9164], ["O", 0.6786, 0.8557, 0.9644], ["O", 0.0911, 0.4098, 0.8258], ["O", 0.7851, 0.114, 0.6576], ["Al", 0.339, 0.5589, 0.8798], ["O", 0.2468, 0.3793, 0.751], ["O", 0.329, 0.6, 0.7085], ["O", 0.8328, 0.664, 0.9613], ["O", 0.8123, 0.7237, 0.8683], ["Al", 0.4983, 0.7313, 0.6855], ["Be", 0.3347, 0.1823, 0.7166], ["O", 0.1767, 0.8536, 0.6543], ["O", 0.9337, 0.2549, 0.7599], ["O", 0.461, 0.1072, 0.7054], ["O", 0.5124, 0.7458, 0.7613], ["O", 0.9216, 0.6906, 0.7953], ["O", 0.4708, 0.3164, 0.9136], ["O", 0.1432, 0.7014, 0.7021], ["O", 0.991, 0.9, 0.9103], ["O", 0.3372, 0.1768, 0.6531], ["Al", 0.2204, 0.1906, 0.7727], ["O", 0.8264, 0.6522, 0.6545], ["O", 0.8045, 0.4153, 0.7521], ["O", 0.6021, 0.1401, 0.9134], ["O", 0.3212, 0.1753, 0.9619], ["O", 0.04, 0.551, 0.6565], ["Be", 0.8974, 0.2549, 0.7006], ["Al", 0.8298, 0.7289, 0.9109], ["Al", 0.9092, 0.5321, 0.78], ["Be", 0.3397, 0.3268, 0.6679], ["O", 0.9869, 0.5013, 0.9615], ["O", 0.5219, 0.6769, 0.8675], ["Al", 0.7711, 0.9834, 0.8113], ["Be", 0.601, 0.815, 0.8911], ["Be", 0.5365, 0.919, 0.8484], ["O", 0.5689, 0.632, 0.7083], ["O", 0.347, 0.6579, 0.963], ["O", 0.1557, 0.8667, 0.962], ["O", 0.3446, 0.6719, 0.6567], ["O", 0.8787, 0.0875, 0.9096], ["O", 0.6647, 0.9663, 0.8714], ["O", 0.2021, 0.0308, 0.7026], ["O", 0.6646, 0.8261, 0.6585], ["O", 0.0458, 0.0679, 0.8598], ["O", 0.3531, 0.8769, 0.7454], ["Al", 0.6726, 0.4939, 0.6694], ["O", 0.2297, 0.2692, 0.8083], ["Al", 0.1298, 0.6938, 0.8531], ["Be", 0.4721, 0.8371, 0.7391], ["O", 0.6318, 0.6404, 0.8118], ["Al", 0.4367, 0.3282, 0.8746], ["Al", 0.385, 0.481, 0.7227], ["O", 0.0605, 0.0747, 0.7505], ["Al", 0.9054, 0.0901, 0.7467], ["O", 0.7689, 0.9685, 0.7697], ["Al", 0.6384, 0.621, 0.8516], ["Al", 0.194, 0.1292, 0.8339], ["Al", 0.9073, 0.3422, 0.836], ["Al", 0.0926, 0.406, 0.7461], ["O", 0.328, 0.4042, 0.8594], ["O", 0.1762, 0.1606, 0.9155], ["O", 0.4033, 0.9242, 0.8552], ["O", 0.5032, 0.5294, 0.962], ["Al", 0.3005, 0.9836, 0.8719], ["O", 0.1745, 0.0155, 0.8017], ["O", 0.6734, 0.7411, 0.915], ["Be", 0.0267, 0.0748, 0.8978], ["O", 0.9844, 0.0033, 0.6544], ["Be", 0.1965, 0.7863, 0.7326], ["Be", 0.0776, 0.7062, 0.6717], ["Be", 0.5662, 0.2557, 0.9296], ["Al", 0.5077, 0.7013, 0.8014], ["Al", 0.1591, 0.9949, 0.9352], ["O", 0.6208, 0.447, 0.8616], ["O", 0.7526, 0.2551, 0.7031], ["Al", 0.1742, 0.557, 0.6858], ["O", 0.3322, 0.4949, 0.9175], ["O", 0.8822, 0.0998, 0.7078], ["Al", 0.8379, 0.5096, 0.9482], ["O", 0.0485, 0.398, 0.7069], ["O", 0.4801, 0.0135, 0.6557], ["O", 0.1754, 0.7294, 0.8123], ["O", 0.3715, 0.3312, 0.7027], ["O", 0.1972, 0.3567, 0.9626], ["Al", 0.957, 0.879, 0.8528], ["Be", 0.248, 0.4054, 0.8266], ["Al", 0.3171, 0.3125, 0.9358], ["O", 0.8245, 0.5494, 0.91], ["O", 0.7508, 0.7213, 0.7591], ["Al", 0.1789, 0.5704, 0.804]]}, "structure_after_r2scan": {"lattice_angstrom": [[9.228, 5.328, 0.0], [-9.228, 5.328, 0.0], [0.0, 0.0, 44.309]], "sites_fractional": [["Si", 0.0087, 0.5052, 0.6188], ["Si", 0.1685, 0.8343, 0.6171], ["Si", 0.9978, 0.9976, 0.6188], ["Si", 0.1719, 0.3349, 0.6189], ["Si", 0.3398, 0.6686, 0.6183], ["Si", 0.3343, 0.1675, 0.6166], ["Si", 0.4997, 0.4953, 0.617], ["Si", 0.6682, 0.8329, 0.6201], ["Si", 0.5002, 0.0027, 0.6198], ["Si", 0.6684, 0.3308, 0.6174], ["Si", 0.832, 0.6637, 0.6185], ["Si", 0.8367, 0.1677, 0.6203], ["C", 0.1728, 0.6699, 0.604], ["C", 0.3348, 0.0008, 0.6042], ["C", 0.166, 0.1661, 0.6047], ["C", 0.3359, 0.5006, 0.6039], ["C", 0.5041, 0.8371, 0.6058], ["C", 0.5012, 0.3316, 0.6027], ["C", 0.6659, 0.6662, 0.6048], ["C", 0.8325, 0.9991, 0.6049], ["C", 0.6683, 0.1646, 0.605], ["C", 0.8384, 0.4999, 0.6046], ["C", 0.9999, 0.8314, 0.6046], ["C", 0.0043, 0.3356, 0.6058], ["Si", 0.1676, 0.667, 0.5615], ["Si", 0.3339, 0.0002, 0.5614], ["Si", 0.166, 0.1667, 0.5617], ["Si", 0.3337, 0.5, 0.5614], ["Si", 0.5013, 0.8345, 0.5622], ["Si", 0.5, 0.3329, 0.5609], ["Si", 0.6664, 0.6669, 0.5618], ["Si", 0.8324, 0.9995, 0.5622], ["Si", 0.6668, 0.1657, 0.5621], ["Si", 0.8348, 0.5, 0.5618], ["Si", 0.9995, 0.8326, 0.5618], ["Si", 0.0006, 0.3336, 0.5623], ["C", 0.1667, 0.5, 0.5476], ["C", 0.3333, 0.8333, 0.5476], ["C", 0.1667, 1.0, 0.5476], ["C", 0.3333, 0.3333, 0.5476], ["C", 0.5, 0.6667, 0.5476], ["C", 0.5, 0.1667, 0.5476], ["C", 0.6667, 0.5, 0.5476], ["C", 0.8333, 0.8333, 0.5476], ["C", 0.6667, 1.0, 0.5476], ["C", 0.8333, 0.3333, 0.5476], ["C", 0.0, 0.6667, 0.5476], ["C", 0.0, 0.1667, 0.5476], ["Si", 0.1667, 0.5, 0.5048], ["Si", 0.3333, 0.8333, 0.5048], ["Si", 0.1667, 1.0, 0.5048], ["Si", 0.3333, 0.3333, 0.5048], ["Si", 0.5, 0.6667, 0.5048], ["Si", 0.5, 0.1667, 0.5048], ["Si", 0.6667, 0.5, 0.5048], ["Si", 0.8333, 0.8333, 0.5048], ["Si", 0.6667, 1.0, 0.5048], ["Si", 0.8333, 0.3333, 0.5048], ["Si", 0.0, 0.6667, 0.5048], ["Si", 0.0, 0.1667, 0.5048], ["C", 0.1667, 0.6667, 0.4906], ["C", 0.3333, 0.0, 0.4906], ["C", 0.1667, 0.1667, 0.4906], ["C", 0.3333, 0.5, 0.4906], ["C", 0.5, 0.8333, 0.4906], ["C", 0.5, 0.3333, 0.4906], ["C", 0.6667, 0.6667, 0.4906], ["C", 0.8333, 0.0, 0.4906], ["C", 0.6667, 0.1667, 0.4906], ["C", 0.8333, 0.5, 0.4906], ["C", 0.0, 0.8333, 0.4906], ["C", 0.0, 0.3333, 0.4906], ["Si", 0.1667, 0.6667, 0.448], ["Si", 0.3333, 0.0, 0.448], ["Si", 0.1667, 0.1667, 0.448], ["Si", 0.3333, 0.5, 0.448], ["Si", 0.5, 0.8333, 0.448], ["Si", 0.5, 0.3333, 0.448], ["Si", 0.6667, 0.6667, 0.448], ["Si", 0.8333, 0.0, 0.448], ["Si", 0.6667, 0.1667, 0.448], ["Si", 0.8333, 0.5, 0.448], ["Si", 0.0, 0.8333, 0.448], ["Si", 0.0, 0.3333, 0.448], ["C", 1.0, 0.5, 0.4339], ["C", 0.1667, 0.8333, 0.4339], ["C", 0.0, 0.0, 0.4339], ["C", 0.1667, 0.3333, 0.4339], ["C", 0.3333, 0.6667, 0.4339], ["C", 0.3333, 0.1667, 0.4339], ["C", 0.5, 0.5, 0.4339], ["C", 0.6667, 0.8333, 0.4339], ["C", 0.5, 1.0, 0.4339], ["C", 0.6667, 0.3333, 0.4339], ["C", 0.8333, 0.6667, 0.4339], ["C", 0.8333, 0.1667, 0.4339], ["Si", 1.0, 0.5, 0.3912], ["Si", 0.1667, 0.8333, 0.3912], ["Si", 0.0, 0.0, 0.3912], ["Si", 0.1667, 0.3333, 0.3912], ["Si", 0.3333, 0.6667, 0.3912], ["Si", 0.3333, 0.1667, 0.3912], ["Si", 0.5, 0.5, 0.3912], ["Si", 0.6667, 0.8333, 0.3912], ["Si", 0.5, 1.0, 0.3912], ["Si", 0.6667, 0.3333, 0.3912], ["Si", 0.8333, 0.6667, 0.3912], ["Si", 0.8333, 0.1667, 0.3912], ["C", 0.1667, 0.6667, 0.3769], ["C", 0.3333, 0.0, 0.3769], ["C", 0.1667, 0.1667, 0.3769], ["C", 0.3333, 0.5, 0.3769], ["C", 0.5, 0.8333, 0.3769], ["C", 0.5, 0.3333, 0.3769], ["C", 0.6667, 0.6667, 0.3769], ["C", 0.8333, 0.0, 0.3769], ["C", 0.6667, 0.1667, 0.3769], ["C", 0.8333, 0.5, 0.3769], ["C", 0.0, 0.8333, 0.3769], ["C", 0.0, 0.3333, 0.3769], ["H", 0.1667, 0.6667, 0.3528], ["H", 0.3333, 0.0, 0.3528], ["H", 0.1667, 0.1667, 0.3528], ["H", 0.3333, 0.5, 0.3528], ["H", 0.5, 0.8333, 0.3528], ["H", 0.5, 0.3333, 0.3528], ["H", 0.6667, 0.6667, 0.3528], ["H", 0.8333, 0.0, 0.3528], ["H", 0.6667, 0.1667, 0.3528], ["H", 0.8333, 0.5, 0.3528], ["H", 0.0, 0.8333, 0.3528], ["H", 0.0, 0.3333, 0.3528], ["Si", 0.9975, 0.4983, 0.9988], ["Si", 0.1627, 0.8366, 0.9986], ["Si", 0.9977, 0.9989, 0.0014], ["Si", 0.1686, 0.3322, 0.0007], ["Si", 0.3321, 0.6632, 0.0], ["Si", 0.3286, 0.1645, 0.9995], ["Si", 0.501, 0.5059, 0.9993], ["Si", 0.6686, 0.8373, 0.0022], ["Si", 0.4927, 0.9952, 0.9999], ["Si", 0.6606, 0.3284, 0.9987], ["Si", 0.8315, 0.6667, 0.9993], ["Si", 0.8316, 0.1664, 0.0003], ["C", 0.1654, 0.6675, 0.0122], ["C", 0.3302, 0.0002, 0.0143], ["C", 0.1648, 0.1653, 0.0146], ["C", 0.3328, 0.4992, 0.0151], ["C", 0.4976, 0.8311, 0.0142], ["C", 0.4977, 0.3342, 0.0123], ["C", 0.6675, 0.6688, 0.0143], ["C", 0.8331, 0.0018, 0.0156], ["C", 0.6626, 0.1647, 0.0133], ["C", 0.829, 0.4968, 0.0133], ["C", 0.9963, 0.8315, 0.0145], ["C", 0.0007, 0.334, 0.0134], ["Si", 0.1664, 0.6669, 0.0559], ["Si", 0.3324, 0.0, 0.0565], ["Si", 0.1664, 0.1663, 0.0569], ["Si", 0.3333, 0.4998, 0.057], ["Si", 0.4991, 0.8326, 0.0568], ["Si", 0.4996, 0.3334, 0.056], ["Si", 0.667, 0.6669, 0.0568], ["Si", 0.8334, 0.0002, 0.0574], ["Si", 0.6657, 0.1666, 0.0563], ["Si", 0.8322, 0.4991, 0.0562], ["Si", 0.9991, 0.8327, 0.0567], ["Si", 0.0004, 0.3337, 0.0564], ["C", 0.1667, 0.5, 0.0709], ["C", 0.3333, 0.8333, 0.0709], ["C", 0.1667, 1.0, 0.0709], ["C", 0.3333, 0.3333, 0.0709], ["C", 0.5, 0.6667, 0.0709], ["C", 0.5, 0.1667, 0.0709], ["C", 0.6667, 0.5, 0.0709], ["C", 0.8333, 0.8333, 0.0709], ["C", 0.6667, 1.0, 0.0709], ["C", 0.8333, 0.3333, 0.0709], ["C", 0.0, 0.6667, 0.0709], ["C", 0.0, 0.1667, 0.0709], ["Si", 0.1667, 0.5, 0.1137], ["Si", 0.3333, 0.8333, 0.1137], ["Si", 0.1667, 1.0, 0.1137], ["Si", 0.3333, 0.3333, 0.1137], ["Si", 0.5, 0.6667, 0.1137], ["Si", 0.5, 0.1667, 0.1137], ["Si", 0.6667, 0.5, 0.1137], ["Si", 0.8333, 0.8333, 0.1137], ["Si", 0.6667, 1.0, 0.1137], ["Si", 0.8333, 0.3333, 0.1137], ["Si", 0.0, 0.6667, 0.1137], ["Si", 0.0, 0.1667, 0.1137], ["C", 0.1667, 0.6667, 0.1279], ["C", 0.3333, 0.0, 0.1279], ["C", 0.1667, 0.1667, 0.1279], ["C", 0.3333, 0.5, 0.1279], ["C", 0.5, 0.8333, 0.1279], ["C", 0.5, 0.3333, 0.1279], ["C", 0.6667, 0.6667, 0.1279], ["C", 0.8333, 0.0, 0.1279], ["C", 0.6667, 0.1667, 0.1279], ["C", 0.8333, 0.5, 0.1279], ["C", 0.0, 0.8333, 0.1279], ["C", 0.0, 0.3333, 0.1279], ["Si", 0.1667, 0.6667, 0.1705], ["Si", 0.3333, 0.0, 0.1705], ["Si", 0.1667, 0.1667, 0.1705], ["Si", 0.3333, 0.5, 0.1705], ["Si", 0.5, 0.8333, 0.1705], ["Si", 0.5, 0.3333, 0.1705], ["Si", 0.6667, 0.6667, 0.1705], ["Si", 0.8333, 0.0, 0.1705], ["Si", 0.6667, 0.1667, 0.1705], ["Si", 0.8333, 0.5, 0.1705], ["Si", 0.0, 0.8333, 0.1705], ["Si", 0.0, 0.3333, 0.1705], ["C", 1.0, 0.5, 0.1846], ["C", 0.1667, 0.8333, 0.1846], ["C", 0.0, 0.0, 0.1846], ["C", 0.1667, 0.3333, 0.1846], ["C", 0.3333, 0.6667, 0.1846], ["C", 0.3333, 0.1667, 0.1846], ["C", 0.5, 0.5, 0.1846], ["C", 0.6667, 0.8333, 0.1846], ["C", 0.5, 1.0, 0.1846], ["C", 0.6667, 0.3333, 0.1846], ["C", 0.8333, 0.6667, 0.1846], ["C", 0.8333, 0.1667, 0.1846], ["Si", 1.0, 0.5, 0.2273], ["Si", 0.1667, 0.8333, 0.2273], ["Si", 0.0, 0.0, 0.2273], ["Si", 0.1667, 0.3333, 0.2273], ["Si", 0.3333, 0.6667, 0.2273], ["Si", 0.3333, 0.1667, 0.2273], ["Si", 0.5, 0.5, 0.2273], ["Si", 0.6667, 0.8333, 0.2273], ["Si", 0.5, 1.0, 0.2273], ["Si", 0.6667, 0.3333, 0.2273], ["Si", 0.8333, 0.6667, 0.2273], ["Si", 0.8333, 0.1667, 0.2273], ["C", 0.1667, 0.6667, 0.2415], ["C", 0.3333, 0.0, 0.2415], ["C", 0.1667, 0.1667, 0.2415], ["C", 0.3333, 0.5, 0.2415], ["C", 0.5, 0.8333, 0.2415], ["C", 0.5, 0.3333, 0.2415], ["C", 0.6667, 0.6667, 0.2415], ["C", 0.8333, 0.0, 0.2415], ["C", 0.6667, 0.1667, 0.2415], ["C", 0.8333, 0.5, 0.2415], ["C", 0.0, 0.8333, 0.2415], ["C", 0.0, 0.3333, 0.2415], ["H", 0.1667, 0.6667, 0.2657], ["H", 0.3333, 0.0, 0.2657], ["H", 0.1667, 0.1667, 0.2657], ["H", 0.3333, 0.5, 0.2657], ["H", 0.5, 0.8333, 0.2657], ["H", 0.5, 0.3333, 0.2657], ["H", 0.6667, 0.6667, 0.2657], ["H", 0.8333, 0.0, 0.2657], ["H", 0.6667, 0.1667, 0.2657], ["H", 0.8333, 0.5, 0.2657], ["H", 0.0, 0.8333, 0.2657], ["H", 0.0, 0.3333, 0.2657], ["Al", 0.0821, 0.7869, 0.7945], ["Al", 0.7326, 0.6425, 0.7222], ["Al", 0.7264, 0.0942, 0.8925], ["O", 0.5837, 0.0993, 0.766], ["O", 0.0682, 0.5127, 0.7678], ["O", 0.5234, 0.8678, 0.7085], ["O", 0.875, 0.8154, 0.7088], ["O", 0.8093, 0.3555, 0.8054], ["O", 0.3124, 0.5212, 0.8078], ["O", 0.4742, 0.981, 0.9641], ["O", 0.8303, 0.1518, 0.9641], ["O", 0.4947, 0.469, 0.6547], ["O", 0.0872, 0.8112, 0.7538], ["Al", 0.4197, 0.0447, 0.7512], ["Al", 0.3009, 0.0076, 0.6756], ["Al", 0.7553, 0.2077, 0.78], ["Al", 0.8436, 0.0116, 0.9478], ["O", 0.3278, 0.1482, 0.7541], ["O", 0.201, 0.3521, 0.6564], ["O", 0.9317, 0.5042, 0.8524], ["Be", 0.6503, 0.773, 0.758], ["O", 0.7147, 0.4815, 0.7069], ["Al", 0.0459, 0.9147, 0.7289], ["Be", 0.2646, 0.4923, 0.9473], ["Al", 0.4438, 0.9381, 0.9265], ["O", 0.6643, 0.333, 0.9595], ["O", 0.2911, 0.9495, 0.9123], ["O", 0.8344, 0.8461, 0.8153], ["Al", 0.5719, 0.0489, 0.6941], ["O", 0.3236, 0.1205, 0.8575], ["O", 0.9897, 1.0, 0.9643], ["O", 0.2106, 0.5845, 0.871], ["O", 0.7958, 0.1264, 0.8142], ["O", 0.6602, 0.3342, 0.6535], ["Al", 0.8429, 0.9224, 0.6802], ["Al", 0.7776, 0.4289, 0.8748], ["Be", 0.7417, 0.3526, 0.7187], ["Be", 0.7696, 0.6925, 0.7956], ["O", 0.0966, 0.8071, 0.8633], ["O", 0.7833, 0.2568, 0.871], ["O", 0.5557, 0.8341, 0.8165], ["Al", 0.5356, 0.6952, 0.9429], ["O", 0.4875, 0.8015, 0.9168], ["O", 0.6794, 0.8491, 0.9644], ["O", 0.0685, 0.3679, 0.8255], ["O", 0.8425, 0.1676, 0.6562], ["Al", 0.3244, 0.5216, 0.8798], ["O", 0.2254, 0.3604, 0.7499], ["O", 0.3101, 0.5624, 0.7047], ["O", 0.8264, 0.6497, 0.9622], ["O", 0.8048, 0.7013, 0.8659], ["Al", 0.4828, 0.7101, 0.6856], ["Be", 0.3216, 0.1622, 0.718], ["O", 0.1774, 0.8394, 0.655], ["O", 0.9124, 0.2208, 0.7589], ["O", 0.4311, 0.0785, 0.7089], ["O", 0.4835, 0.6984, 0.7608], ["O", 0.8956, 0.6494, 0.7952], ["O", 0.4579, 0.2889, 0.9136], ["O", 0.137, 0.6934, 0.7056], ["O", 0.9779, 0.8754, 0.9126], ["O", 0.3293, 0.1683, 0.6543], ["Al", 0.2004, 0.196, 0.7688], ["O", 0.809, 0.6441, 0.6549], ["O", 0.7886, 0.3821, 0.7507], ["O", 0.5919, 0.1163, 0.914], ["O", 0.3163, 0.1632, 0.9624], ["O", 0.0496, 0.5349, 0.6562], ["Be", 0.868, 0.2087, 0.6911], ["Al", 0.8208, 0.7085, 0.908], ["Al", 0.8856, 0.4946, 0.7795], ["Be", 0.34, 0.3198, 0.6692], ["O", 0.9799, 0.4914, 0.962], ["O", 0.5057, 0.6429, 0.8671], ["Al", 0.7447, 0.9458, 0.8099], ["Be", 0.5877, 0.7868, 0.8905], ["Be", 0.5182, 0.8861, 0.8476], ["O", 0.5632, 0.6192, 0.7085], ["O", 0.3418, 0.645, 0.9627], ["O", 0.1511, 0.8524, 0.9629], ["O", 0.3498, 0.6646, 0.6552], ["O", 0.8634, 0.0606, 0.9093], ["O", 0.649, 0.9346, 0.87], ["O", 0.1837, 0.0182, 0.7033], ["O", 0.6655, 0.8258, 0.6592], ["O", 0.0242, 0.0291, 0.8604], ["O", 0.3376, 0.8511, 0.7504], ["Al", 0.6634, 0.4822, 0.6695], ["O", 0.2075, 0.2275, 0.8074], ["Al", 0.1101, 0.6517, 0.8553], ["Be", 0.4515, 0.8082, 0.7422], ["O", 0.6079, 0.598, 0.8118], ["Al", 0.4215, 0.2933, 0.8747], ["Al", 0.3786, 0.4688, 0.7242], ["O", 0.0395, 0.0511, 0.7514], ["Al", 0.8778, 0.0555, 0.7447], ["O", 0.7378, 0.9313, 0.7671], ["Al", 0.6268, 0.5912, 0.8517], ["Al", 0.175, 0.099, 0.8357], ["Al", 0.8858, 0.3073, 0.836], ["Al", 0.0599, 0.3758, 0.7431], ["O", 0.3081, 0.3647, 0.8588], ["O", 0.1614, 0.1322, 0.915], ["O", 0.387, 0.8924, 0.8549], ["O", 0.5059, 0.5302, 0.9628], ["Al", 0.2811, 0.9454, 0.8726], ["O", 0.1115, 0.9377, 0.8141], ["O", 0.6637, 0.718, 0.9137], ["Be", 0.0085, 0.0367, 0.8977], ["O", 0.9833, 0.9844, 0.6549], ["Be", 0.1838, 0.7621, 0.7358], ["Be", 0.105, 0.6904, 0.6737], ["Be", 0.5555, 0.2329, 0.9306], ["Al", 0.4845, 0.6593, 0.8022], ["Al", 0.1461, 0.9698, 0.9353], ["O", 0.6061, 0.4161, 0.862], ["O", 0.7257, 0.213, 0.703], ["Al", 0.1614, 0.478, 0.6789], ["O", 0.3183, 0.4605, 0.9172], ["O", 0.8502, 0.0523, 0.7057], ["Al", 0.8305, 0.4972, 0.9483], ["O", 0.0229, 0.3542, 0.7039], ["O", 0.4777, 0.0062, 0.6575], ["O", 0.1509, 0.6851, 0.8138], ["O", 0.3645, 0.3164, 0.7043], ["O", 0.1941, 0.3425, 0.9634], ["Al", 0.9543, 0.848, 0.8466], ["Be", 0.226, 0.3665, 0.8267], ["Al", 0.2987, 0.2836, 0.935], ["O", 0.8128, 0.5274, 0.9095], ["O", 0.7262, 0.6836, 0.7594], ["Al", 0.1546, 0.5285, 0.8037]]}, "definitions": "The barrier for holes is the channel's valence edge less the insulator's, and that for electrons is the insulator's conduction edge less the channel's. By our own rule, the glass's valence edge passes over one filled level for every 20 anions, which in oxides usually puts it 0.2 to 0.7 eV under the highest, and with nitrogen can put it further. Its conduction edge passes over up to as many empty levels that are spread over fewer than ten atoms.", "run_times": ["r²SCAN and HSE06 on the channel's crystal (8 atoms): 8 s on 16 vCPUs (Intel Xeon).", "melt, quench and vibrations of the glass with PET-MAD, 6 runs (134 atoms): 1,750 to 2,989 s each on 4 vCPUs (AMD EPYC, Intel Xeon).", "r²SCAN relaxation of the glass in the DFT code, 6 runs (134 atoms): 201 to 443 s each on 16 vCPUs (AMD EPYC, Intel Xeon).", "levels of the glass in the DFT code, once with HSE06 and twice with dielectric-dependent PBE0, 6 runs (134 atoms): 182 to 799 s each on 16 vCPUs (AMD EPYC, Intel Xeon).", "melt and quench of the insulator on the channel with PET-MAD, 10 runs (300 atoms): 717 to 1,975 s each on 16 vCPUs (AMD EPYC, Intel Xeon).", "r²SCAN relaxation of the stack in the DFT code, 10 runs (396 atoms): 125 to 589 s each on 16 vCPUs (AMD EPYC, Intel Xeon)."]}